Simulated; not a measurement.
{"formula": "Zr3Ti", "space_group": "Imm2", "property": "Bader charges", "method": {"name": "r²SCAN, with Bader's analysis of the density", "program": "our DFT code", "known_error": "In our tests on over 100 crystals, our DFT code's and VASP's mean charges of an element differed by 0.01 e in the median, and by about 0.3 e at most, in perchlorates, where our DFT code's match a calculation with all the electrons."}, "notes": ["A Bader charge is not an oxidation state: in a salt it's usually smaller, and in an alloy it also counts how the atoms share the space.", "Our own script averages the atoms' charges, and gives any maximum of the density on a bond between two like atoms of a non-metal or metalloid to those atoms.", "Electrons between the atoms, as in an electride, count as an atom's unless the density has a maximum there."], "caution": "The crystal's structure or ground state is in some doubt; see the notes after the results.", "structure": {"cell": {"a": 3.184, "b": 10.058, "c": 5.493}, "sites": [["Zr", "2a", 0, 0, 0], ["Zr", "4d", 0, 0.2435, 0.3455], ["Ti", "2b", 0, 0.5, 0.0174]], "relaxed_in": "r²SCAN", "starting_structure": "a calculated one from the Alexandria database"}, "values": {"mean_charges_e": {"Zr": -0.03, "Ti": 0.1}, "mean_basin_volumes_Å3": {"Zr": 23.0, "Ti": 18.9}}, "ground_state": {"method": "r²SCAN", "program": "our DFT code", "energy_above_hull_meV_per_atom": 61, "magnetic_order": "none"}, "notes_on_the_results": {"notes": ["The remaining notes are on the crystal's structure and ground state.", "Another structure of this formula, one built by analogy with a form of HfZr₃, in space group P6_3/mmc, lies 18 meV per atom below the crystal."]}, "run_times": {"this_property": ["Our DFT code, r²SCAN single point with Bader charges (4 atoms, 3,000 k-points): 60 s on 4 vCPUs (Intel Xeon)."]}}